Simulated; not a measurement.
{"formula": "CsCdBr3", "space_group": "P6_3/mmc", "property": "band gap under pressure", "method": {"name": "r²SCAN+rVV10, from cells of slightly less and more volume with the shape and atoms relaxed, at 0 K", "program": "dft", "known_error": "In our tests of r²SCAN on nine mostly stiff crystals without moments, the gap's dE/d ln V was on average 1.0 eV from the measured one and its dE/dP 7 meV per GPa, though a soft crystal's error per GPa can be many times that."}, "notes": ["The remaining notes are on the crystal's structure and ground state.", "The gap of a halide in r²SCAN+rVV10 is typically 25 to 35% too narrow, by our tests."], "caution": "Some of these results are doubtful; see the notes after them.", "values": {"gap_slope_with_pressure_meV_per_GPa": -15.4, "gap_slope_with_log_volume_eV": 0.28, "least_direct_gap_slope_with_log_volume_eV": 0.28, "hydrostatic_bulk_modulus_GPa": 17.9}, "structure": {"cell": {"a": 7.637, "c": 6.656}, "sites": [["Cs", "2c", "1/3", "2/3", 0.25], ["Cd", "2a", 0, 0, 0], ["Br", "6h", 0.8321, 0.6642, 0.25]], "relaxed_in": "r²SCAN+rVV10", "starting_structure": "a measured one from the Crystallography Open Database"}, "ground_state": {"method": "r²SCAN+rVV10", "program": "dft", "energy_above_hull_meV_per_atom": 0, "band_gap_eV": 3.53, "magnetic_order": "none"}, "notes_on_the_results": {"notes": ["With 2% less and more volume (steps of 0.02 in ln V), and the shape and atoms relaxed, the pressure changes by +0.38 and −0.34 GPa, which is a bulk modulus of 17.9 GPa. Each 1% of volume changes a by 0.34% and c by 0.32%.", "The r²SCAN+rVV10 gap changes by −7 meV when squeezed and by +4 meV when stretched, so dE/d ln V is 0.28 eV and dE/dP is −15.4 meV per GPa.", "The gap stays direct, so the least direct gap has nearly the same slope.", "A slope of under 1 eV in the volume is within the method's error, so even its sign is unsure.", "The remaining notes are on the crystal's structure and ground state.", "The crystal's relaxation began in space group P6_3mc with 10 atoms in the primitive cell, and ended within 0.03 Å of the higher symmetry of space group P6_3/mmc."]}, "run_times": {"this_property": ["r²SCAN+rVV10 relaxation in a fixed cell, 5 runs (10 atoms, 150 k-points): from 7 s (1 step) to 12 s (3 steps) on 16 vCPUs (AMD EPYC), summing to 47 s.", "r²SCAN+rVV10 single point with band energies, 3 runs (10 atoms, 36 k-points, bands at 28 k-points): 17 to 19 s each on 4 vCPUs (AMD EPYC), summing to 55 s.", "Together these used 16 vCPU-minutes."]}}